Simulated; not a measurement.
{"formula": "La3RuAu2", "space_group": "Cmmm", "property": "Bader charges", "method": {"name": "r²SCAN, with Bader's analysis of the density", "program": "our DFT code", "known_error": "In our tests on over 100 crystals, our DFT code's and VASP's mean charges of an element differed by 0.01 e in the median, and by about 0.3 e at most, in perchlorates, where our DFT code's match a calculation with all the electrons."}, "notes": ["Sites are numbered by element in the order of the structure's list, and are given only where an element's atoms differ by 0.05 e or more.", "A Bader charge is not an oxidation state: in a salt it's usually smaller, and in an alloy it also counts how the atoms share the space.", "Our own script averages the atoms' charges, and gives any maximum of the density on a bond between two like atoms of a non-metal or metalloid to those atoms.", "Electrons between the atoms, as in an electride, count as an atom's unless the density has a maximum there.", "The values leave out spin–orbit coupling."], "structure": {"cell": {"a": 5.276, "b": 15.472, "c": 7.461}, "sites": [["La", "4k", 0, 0, 0.2354], ["La", "8n", 0, 0.3263, 0.2349], ["Ru", "4i", 0, 0.1814, 0], ["Au", "2b", 0.5, 0, 0], ["Au", "2c", 0.5, 0, 0.5], ["Au", "4j", 0, 0.1594, 0.5]], "relaxed_in": "r²SCAN", "starting_structure": "a calculated one from the Alexandria database"}, "values": {"mean_charges_e": {"La": 1.37, "Ru": -1.44, "Au": -1.33}, "charges_of_unlike_sites_e": {"La1": 1.45, "La2": 1.33, "Au1": -1.43, "Au2": -1.29, "Au3": -1.3}, "mean_basin_volumes_Å3": {"La": 22.1, "Ru": 26.5, "Au": 29.7}}, "ground_state": {"method": "r²SCAN", "program": "our DFT code", "energy_above_hull_meV_per_atom": 73, "magnetic_order": "none"}, "run_times": {"this_property": ["Our DFT code, r²SCAN single point with Bader charges (12 atoms, 320 k-points): 24 s on 16 vCPUs (AMD EPYC)."]}}